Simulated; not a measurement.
{"material": "amorphous Al₂O₃", "defect": "Se in place of Al", "method": "These results are calculated by density functional theory, in the hybrid HSE06 unless a key names another functional. The film is modelled by 6 periodic cells, with no surface, which were chosen from 8 for a low energy and a wide gap. First the learned potential PET-MAD-S 1.6 quenched them from the melt at about 60 K/ps, with springs to keep hot anions from pairing. r²SCAN then aged each by keeping whichever of over 100 local disturbances lowered it, and r²SCAN+rVV10 relaxed it to zero stress. Plain r²SCAN then relaxed its atoms once more. Each site is a random Al atom of a cell. The film only relaxes about the defect, and isn't melted or annealed with it, so an impurity that was there during growth may be bonded otherwise. Our plane-wave PAW DFT code relaxed each charge at fixed volume and spin, first in r²SCAN (500 eV) from distorted starts and from the neighbouring charges' structures, and then in HSE06 (450 eV) from the best of those, at the k-point (¼, ¼, ¼), with Γ too for the band edges. Spin–orbit coupling and zero-point motion are left out. Charged cells have Kumagai and Oba's correction, and vertical levels that of Gake et al., both in our own code, with the film's dielectric constants from perturbation theory in r²SCAN, at Γ in one to three of its cells.", "known_error": "In our tests, mostly on vacancies, H and main-group guests in oxides and nitrides, a site's thermodynamic level in HSE06 moved by 0.05 eV in VASP at the same structures (root mean square), by 0.2 in a cell four times as large, and by 0.2 with 60% more starts, which moved a mean of six sites by 0.1. Most hardly moved, and a few by 1 eV or more. Those starts moved HSE06's vertical levels by 0.4 eV, and formation energies in both HSE06 and r²SCAN by 0.2, apart from two sites in Si₃N₄. Where we compared them, HSE06's gaps of such cells lay from about 1.5 eV under measured ones (SiO₂ and AlN) to about 1 over (Nb₂O₅), so whether a level near an edge is in a real film's gap isn't settled.", "check_against_measurements": "In HSE06, eleven vertical levels in amorphous oxides were 0.9 eV from measured absorption, photoemission and detrapping energies (root mean square), which misses our bar of 0.6, though an absorption also has the attraction that these leave out. The error in a change was 1.2 eV, against 2.1 for predicting none. HSE06's thermodynamic levels in two silicate glasses failed against redox potentials in melts: under 80% of pairs were in order, and changes were worse than predicting none. A melt compensates each charge and these cells don't, and the errors follow the defect's charge, by about 1 eV for each unit.", "definitions": "A level is the Fermi level at which two relaxed charges are equal in energy, whatever barrier lies between them. A vertical level keeps the atoms of its first charge, and has no attraction between electron and hole. Each method's edges are its own highest filled and lowest empty levels of the same cell with nothing added. They can be tail states, and they and the film's own traps can lie on the miscoordinated atoms that a fast quench leaves. U is the level at which a charge gains an electron less that at which it loses one. It is given only at sites where every carrier is on or beside the defect, and the spin on the Se changes in both steps with no bond between anions made or broken, so its mean needn't be the difference of the mean levels. A carrier counts as spread if under about half of it lies in a sphere of 15 atoms' volume. So small a cell can't hold a shallow, hydrogen-like state. A state with no unpaired electron is spin-restricted. Each method has its own state of each charge, which is the lowest that it found, except that one with a spread carrier has to be 0.7 eV lower to count, and one with a carrier trapped elsewhere 0.5 eV. Charges that weren't tried can be lower, as the film itself can trap further carriers. A bond is any contact within 0.45 Å of the covalent radii's sum that no third atom bridges at over 80°. Formation energies have the Fermi level at the method's own valence edge, and exchange atoms with trigonal Se and fcc Al. They leave out what the glass itself gained, where undoing the defect shows a gain. If the Se held all the change, its formal valence would be the charge plus 3. An atom's spin or share is that in its Voronoi cell.", "charges_tried": ["+3", "+2", "+1", "0"], "site": "1 of 6", "place_angstrom": [1.97, 8.17, 0.34], "bonds_of_the_Al_that_was_there_in_r2scan": "O at 1.73, O at 1.77, O at 1.79, O at 1.81 Å", "the_host_cells_atoms_by_number_of_bonds_in_r2scan": {"Al": {"4": 16, "5": 25, "6": 3}, "O": {"3": 57, "4": 9}}, "structure_before_relaxing_made_from_the_r2scan_host": {"lattice_angstrom": [[10.449, 0.259, -0.019], [0.262, 10.756, 0.165], [-0.018, 0.166, 10.526]], "positions_angstrom": {"Al1": [6.58, 10.98, 6.12], "Al2": [1.52, 3.31, 2.31], "Al3": [10.37, 10.93, 10.51], "Al4": [8.77, 9.14, 6.63], "Al5": [0.96, 8.06, 4.69], "Al6": [7.98, 6.15, 5.68], "Al7": [7.41, 5.79, 0.95], "Al8": [1.61, 1.05, 4.25], "Al9": [8.69, 9.91, 3.99], "Al10": [6.87, 8.11, 9.58], "Al11": [3.22, 6.97, 6.41], "Al12": [0.59, 3.12, 9.96], "Al13": [7.49, 10.69, 8.89], "Al14": [7.81, 3.78, 6.49], "Al15": [9.69, 1.61, 2.25], "Al16": [3.84, 7.44, 8.91], "Al17": [6.01, 8.2, 6.85], "Al18": [8.77, 5.45, 8.91], "Al19": [4.64, 2.1, 4.0], "Al20": [2.36, 0.94, 8.54], "Al21": [9.95, 7.95, 9.27], "Al22": [9.3, 7.01, 3.03], "Al23": [0.28, 5.63, 0.72], "Al24": [6.92, 1.86, 1.5], "Al25": [3.53, 3.02, 10.41], "Al26": [8.29, 2.46, 8.82], "Al27": [2.07, 0.73, 1.0], "Al28": [0.48, 2.52, 6.94], "Al29": [1.43, 8.69, 7.69], "Al30": [2.34, 6.33, 3.1], "Al31": [4.79, 7.46, 1.51], "Al32": [3.37, 9.71, 3.6], "Al33": [5.03, 2.28, 7.23], "Al34": [3.55, 10.23, 6.75], "Al35": [7.92, 4.07, 3.42], "Al36": [2.69, 4.0, 5.0], "Al37": [4.94, 5.2, 5.42], "Al38": [5.03, 4.35, 2.28], "Al39": [3.0, 4.25, 7.91], "Al40": [9.11, 1.53, 5.36], "Al41": [6.05, 3.78, 9.64], "Al42": [5.94, 10.16, 3.1], "Al43": [8.3, 9.64, 1.15], "O44": [1.94, 4.58, 3.37], "O45": [7.37, 9.26, 7.85], "O46": [2.87, 2.28, 4.47], "O47": [5.61, 1.81, 5.51], "O48": [8.24, 3.07, 4.85], "O49": [7.26, 5.09, 9.97], "O50": [0.45, 1.38, 5.6], "O51": [5.01, 6.96, 5.99], "O52": [10.07, 8.86, 7.75], "O53": [2.48, 8.13, 3.67], "O54": [6.75, 4.95, 2.36], "O55": [8.8, 0.74, 9.12], "O56": [8.7, 5.3, 7.07], "O57": [3.09, 5.77, 5.11], "O58": [8.58, 5.74, 4.06], "O59": [0.42, 1.44, 0.49], "O60": [3.13, 1.2, 10.1], "O61": [4.38, 0.35, 3.52], "O62": [6.9, 3.4, 7.97], "O63": [2.2, 10.81, 2.81], "O64": [1.96, 10.34, 7.85], "O65": [0.55, 2.14, 3.14], "O66": [9.4, 3.76, 9.33], "O67": [7.03, 10.84, 1.94], "O68": [7.63, 7.79, 6.01], "O69": [8.44, 10.92, 6.26], "O70": [6.68, 4.94, 5.61], "O71": [0.93, 1.95, 8.52], "O72": [2.21, 3.86, 9.5], "O73": [0.57, 3.97, 1.0], "O74": [9.1, 6.2, 1.45], "O75": [1.55, 7.63, 6.25], "O76": [3.39, 8.48, 7.52], "O77": [3.28, 6.01, 8.01], "O78": [5.64, 2.51, 2.51], "O79": [9.16, 0.23, 1.28], "O80": [1.66, 3.81, 6.61], "O81": [7.11, 9.7, 10.31], "O82": [8.29, 7.22, 9.16], "O83": [4.59, 4.06, 4.02], "O84": [6.38, 7.2, 0.72], "O85": [4.09, 6.06, 2.31], "O86": [1.51, 6.75, 1.33], "O87": [4.86, 3.98, 0.5], "O88": [5.26, 9.76, 6.36], "O89": [4.51, 3.19, 8.81], "O90": [9.11, 2.58, 7.05], "O91": [0.46, 6.75, 3.66], "O92": [5.56, 7.6, 8.55], "O93": [9.7, 9.16, 10.57], "O94": [8.35, 2.8, 2.16], "O95": [4.81, 8.87, 2.59], "O96": [3.57, 1.15, 7.28], "O97": [8.56, 8.64, 2.68], "O98": [4.19, 3.9, 6.51], "O99": [6.98, 2.36, 10.28], "O100": [3.71, 7.99, 10.61], "O101": [1.62, 10.07, 10.91], "O102": [6.21, 0.95, 7.76], "O103": [2.65, 10.26, 5.2], "O104": [9.19, 0.72, 3.74], "O105": [2.79, 2.45, 1.48], "O106": [7.01, 10.05, 4.48], "O107": [9.82, 9.03, 5.05], "O108": [10.35, 6.18, 9.54], "O109": [1.44, 7.9, 9.27], "Se110": [1.97, 8.17, 0.34]}}, "gap_in_hse06_ev": 5.67, "gap_in_r2scan_ev": 4.57, "levels": [{"charges": "+3/+2", "above_valence_edge_in_hse06_ev": 0.39, "below_conduction_edge_in_hse06_ev": 5.28, "above_valence_edge_in_r2scan_ev": -0.76, "notes_on_hse06": ["Here the spin changes on the atoms beside the Se, and hardly on the Se itself."]}, {"charges": "+2/+1", "above_valence_edge_in_hse06_ev": 0.05, "below_conduction_edge_in_hse06_ev": 5.62, "above_valence_edge_in_r2scan_ev": -0.65, "notes_on_hse06": ["Here the spin changes on the atoms beside the Se, and hardly on the Se itself."]}, {"charges": "+1/0", "above_valence_edge_in_hse06_ev": 3.08, "below_conduction_edge_in_hse06_ev": 2.59, "above_valence_edge_in_r2scan_ev": 2.1}, {"charges": "+3/+1", "above_valence_edge_in_hse06_ev": 0.22, "below_conduction_edge_in_hse06_ev": 5.45, "above_valence_edge_in_r2scan_ev": -0.7}], "vertical_levels": [{"from_charge": "+3", "to_charge": "+2", "above_valence_edge_in_hse06_ev": 3.38, "below_conduction_edge_in_hse06_ev": 2.29}, {"from_charge": "+2", "to_charge": "+1", "above_valence_edge_in_hse06_ev": 2.43, "below_conduction_edge_in_hse06_ev": 3.24}, {"from_charge": "0", "to_charge": "+1", "above_valence_edge_in_hse06_ev": 0.84, "below_conduction_edge_in_hse06_ev": 4.83}], "states_in_hse06": [{"charge": "+3", "unpaired_electrons": 0, "lowest_of_the_charges_tried_at_fermi_levels": "below 0.22 eV", "formation_energy_in_r2scan_ev": 7.25, "correction_included_in_hse06_ev": 2.29, "bonds_of_the_added_Se": "O at 1.66, O at 1.66, O at 1.67, O at 1.83, O at 1.84 Å", "other_minima": [{"uncorrected_energy_over_this_in_hse06_ev": 0.66, "unpaired_electrons": 2, "carriers": "some trapped elsewhere in the film"}], "unpaired_electrons_tried_in_either_method": [0, 2], "starts": {"HSE06": 2, "r²SCAN": 13}, "largest_force_ev_per_angstrom": 0.013, "relaxed_positions_of_atoms_that_moved_over_0.15_angstrom": {"Al3": [10.42, 11.06, 10.42], "Al21": [9.79, 7.84, 9.08], "Al23": [0.11, 5.61, 0.65], "Al27": [2.19, 0.93, 1.15], "Al29": [1.46, 8.76, 7.5], "Al30": [2.51, 6.25, 3.41], "Al43": [8.15, 9.79, 1.35], "O64": [1.98, 10.33, 8.02], "O81": [7.41, 9.62, 10.33], "O86": [1.39, 6.89, 1.1], "O91": [0.51, 6.79, 3.48], "O92": [5.47, 7.75, 8.6], "O93": [10.36, 8.99, 10.36], "O100": [3.5, 8.05, 10.65], "O101": [1.79, 9.99, 10.92], "O105": [2.8, 2.59, 1.52], "O109": [1.77, 7.77, 9.08], "Se110": [1.7, 8.19, 0.12]}}, {"charge": "+2", "unpaired_electrons": 1, "carriers": "on or beside the defect", "formation_energy_in_r2scan_ev": 6.49, "correction_included_in_hse06_ev": 1.07, "bonds_of_the_added_Se": "O at 1.74, O at 1.81, O at 1.82, O at 2.18 Å", "atoms_with_most_spin": [{"atom": "O86", "spin": 0.66, "from_the_added_atom_angstrom": 2.6, "bonds": "Al at 1.79, Al at 1.91 Å"}, {"atom": "O91", "spin": 0.32, "from_the_added_atom_angstrom": 3.9, "bonds": "Al at 1.74, Al at 1.78, Al at 2.17 Å"}], "unpaired_electrons_tried_in_either_method": [1], "starts": {"HSE06": 2, "r²SCAN": 22}, "largest_force_ev_per_angstrom": 0.029, "relaxed_positions_of_atoms_that_moved_over_0.15_angstrom": {"Al3": [10.31, 11.07, 10.38], "Al8": [1.64, 1.12, 4.5], "Al16": [3.69, 7.51, 8.88], "Al20": [2.28, 0.82, 8.48], "Al21": [9.82, 7.95, 9.36], "Al23": [0.2, 5.49, 0.8], "Al27": [2.22, 0.84, 0.87], "Al30": [2.5, 6.16, 3.24], "Al32": [3.42, 9.6, 3.41], "Al34": [3.51, 10.22, 6.59], "O44": [1.88, 4.43, 3.49], "O50": [0.39, 1.55, 5.62], "O60": [3.19, 1.27, 9.95], "O61": [4.3, 0.37, 3.36], "O63": [2.58, 10.08, 1.9], "O64": [1.88, 10.35, 7.53], "O65": [0.87, 1.71, 2.98], "O73": [0.54, 3.83, 1.06], "O86": [1.49, 6.4, 1.64], "O91": [0.43, 6.79, 3.5], "O92": [5.44, 7.7, 8.58], "O95": [4.96, 8.78, 2.71], "O100": [3.7, 8.24, 10.69], "O101": [1.66, 10.26, 10.12], "O103": [2.58, 10.26, 4.94], "O109": [1.78, 7.92, 9.34], "Se110": [2.0, 8.6, 0.41]}}, {"charge": "+1", "unpaired_electrons": 0, "carriers": "on or beside the defect", "lowest_of_the_charges_tried_at_fermi_levels": "above 0.22 eV and below 3.08 eV", "formation_energy_in_r2scan_ev": 5.85, "correction_included_in_hse06_ev": 0.3, "bonds_of_the_added_Se": "O at 1.75, O at 1.75, O at 1.83, O at 2.20, O at 2.27 Å", "other_minima": [{"uncorrected_energy_over_this_in_hse06_ev": 0.08, "unpaired_electrons": 0}], "unpaired_electrons_tried_in_either_method": [0, 2], "starts": {"HSE06": 2, "r²SCAN": 30}, "largest_force_ev_per_angstrom": 0.046, "relaxed_positions_of_atoms_that_moved_over_0.15_angstrom": {"Al3": [10.48, 11.51, 10.22], "Al9": [8.68, 9.91, 4.14], "Al20": [2.28, 0.73, 8.73], "Al30": [2.49, 6.26, 3.32], "Al43": [8.35, 9.77, 1.29], "O59": [0.44, 1.66, 0.59], "O60": [3.25, 1.3, 10.14], "O63": [2.19, 10.74, 2.66], "O64": [1.91, 10.37, 7.67], "O71": [0.82, 1.84, 8.65], "O79": [9.34, 0.21, 1.05], "O81": [7.44, 9.63, 10.32], "O86": [1.59, 6.57, 1.17], "O93": [10.24, 8.63, 10.81], "O96": [3.54, 1.09, 7.42], "O101": [1.62, 10.51, 10.29], "O109": [1.62, 7.87, 9.33], "Se110": [1.63, 8.19, 0.49]}}, {"charge": "0", "unpaired_electrons": 1, "carriers": "on or beside the defect", "lowest_of_the_charges_tried_at_fermi_levels": "above 3.08 eV", "formation_energy_in_r2scan_ev": 7.94, "bonds_of_the_added_Se": "O at 1.75, O at 1.83, O at 2.15 Å", "atoms_with_most_spin": [{"atom": "Se110", "spin": 0.61}, {"atom": "O100", "spin": 0.16, "from_the_added_atom_angstrom": 2.4, "bonds": "Al at 1.71, Al at 1.75 Å"}], "unpaired_electrons_tried_in_either_method": [1], "starts": {"HSE06": 1, "r²SCAN": 24}, "largest_force_ev_per_angstrom": 0.015, "relaxed_positions_of_atoms_that_moved_over_0.15_angstrom": {"Al3": [10.28, 11.07, 10.41], "Al16": [3.95, 7.34, 8.9], "Al20": [2.23, 0.71, 8.72], "Al30": [2.44, 6.26, 3.25], "O63": [2.18, 10.73, 2.66], "O64": [1.89, 10.3, 7.7], "O86": [1.6, 6.58, 1.29], "O96": [3.48, 1.07, 7.39], "O100": [3.92, 7.78, 10.55], "O101": [1.6, 10.44, 10.36], "O109": [1.41, 7.98, 9.53], "Se110": [1.77, 8.29, 0.65]}}]}